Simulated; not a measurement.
{"formula": "FeSi", "space_group": "P2_13", "property": "the elastic constants, and the bulk, shear and Young's moduli", "method": {"name": "small strains, starting from the crystal as relaxed in BEEF-vdW", "program": "VASP 6.6.1", "run_in": "BEEF-vdW", "as_run": ["VASP strained the relaxed crystal, in BEEF-vdW."], "in_general": "The cell is strained slightly along each independent direction, its atoms are relaxed, and the elastic constants are read from the stresses, in the ground state's own method and magnetic order. The moduli are Hill's means for a dense polycrystal at 0 K. They say how a perfect crystal gives at first, and nothing of when it yields or breaks. Our DFT code, VASP or ABINIT gives the forces and stresses, and our own scripts fit the constants to them. Outside our DFT code they also relax the atoms, and they correct VASP's stress for its cutoff."}, "notes": ["VASP strained the relaxed crystal, in BEEF-vdW."], "values": {"bulk_modulus_in_GPa": 218, "shear_modulus_in_GPa": 145, "Young's_modulus_in_GPa": 356}, "structure": {"cell": {"a": 4.447}, "sites": [["Fe", "4a", 0.1132, 0.1132, 0.1132], ["Si", "4a", 0.4088, 0.4088, 0.4088]], "relaxed_in": "BEEF-vdW", "starting_structure": "a calculated one from the Materials Project"}, "notes_on_the_results": {"notes": ["Elastic constants in GPa (atoms relaxed under strains of about 1%): C₁₁ = 392, C₁₂ = 132, C₄₄ = 156.", "A polycrystal, by Hill's mean: bulk modulus 218 GPa, shear modulus 145 GPa, Young's modulus 356 GPa, Poisson's ratio 0.23."]}, "run_times": {"this_calculation": ["The learned potential PET-OMat, finite-difference Hessian to precondition DFT's relaxation, 2 runs (8 atoms): 15 s each on 4 vCPUs (AMD EPYC).", "VASP, BEEF-vdW relaxation in a fixed cell for the elastic constants, 2 runs (8 atoms, 15×15×15 k-mesh, 3 steps): 19 to 21 min each on 16 vCPUs (Intel Xeon).", "Together these used 11 vCPU-hours."]}}